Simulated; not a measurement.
{"formula": "Cu3V2O8", "space_group": "P2_1/c", "property": "surface energy and band edges", "of": {"face": "(0 1 0)", "termination": "O (out of CuO), with Cu (out of CuO) at 0.15 Å, O at 0.30 Å, V at 1.16 Å, CuO4 at 2.08 Å, V at 3.01 Å, O at 3.86 Å and CuO at 3.99 Å beneath it as cut"}, "method": {"name": "r²SCAN on a slab, with HSE06 for the band edges that are marked so", "program": "dft", "known_error": "Magnets with a gap are untested, and on ten faces of other crystals ionisation energies were on average 0.8 eV too low in r²SCAN and 0.4 eV off in HSE06, and up to 1.7 and 1.1 too low."}, "notes": ["The slab was started in the crystal's magnetic order, and no other was tried at the face.", "The band edges are the crystal's own, and leave out the face's states in the gap.", "The moments are sizes, for each element's outermost atoms, however deep those lie. Each is within a sphere whose radius is about 0.4 of its atom's shortest bond, so a change in that bond at the face changes the value by that alone.", "The cut isn't flat, but goes round some atoms.", "The cut breaks 15.9 Cu–O (1.90 to 2.33 Å) bonds per nm², for the two new faces together.", "The slab's atoms weren't shaken in DFT, so any distortion that orders the orbitals at the face may have been missed. In our tests with a U on six faces whose ions have a choice of orbitals, shaking lowered two surface energies, by 12 and 23%.", "The slab is bare and stoichiometric. A learned potential (PET-OMat) chose its cut and starting positions, from which r²SCAN relaxed it, with its middle held. A reconstruction may have been missed.", "The remaining notes are on the crystal's structure and ground state.", "r²SCAN can choose the wrong magnetic order, or give one to a crystal that really has none."], "caution": "The crystal's structure or ground state is in some doubt; see the notes after the results.", "structure": {"cell": {"a": 6.225, "b": 7.925, "c": 6.446, "beta": 110.2}, "sites": [["Cu", "2a", 0, 0, 0], ["Cu", "4e", 0.263, 0.2434, 0.3946], ["V", "4e", 0.2543, 0.6168, 0.1466], ["O", "4e", 0.0242, 0.7374, 0.5475], ["O", "4e", 0.2313, 0.0104, 0.8595], ["O", "4e", 0.2481, 0.0046, 0.4323], ["O", "4e", 0.4939, 0.224, 0.2636]], "relaxed_in": "r²SCAN", "starting_structure": "a measured one from the Crystallography Open Database", "slab": {"atoms": 78, "thickness_A": 23.8, "surface_cell": {"a": 6.23, "b": 6.45, "gamma": 110.2}}}, "values": {"surface_energy_J_per_m2": 0.88, "ionisation_energy_eV": 6.43, "electron_affinity_eV": 5.27, "ionisation_energy_hse06_eV": 7.33, "electron_affinity_hse06_eV": 4.06, "gap_at_face_eV": 0.6, "empty_surface_states_below_conduction_bottom_eV": 0.56, "tensile_surface_stress_averaged_over_directions_N_per_m": 1.1, "outer_atoms_move_out_from_slab_middle_A": {"O": 0.07}, "moment_within_spheres_of_topmost_atoms_μB": {"Cu": 0.55}, "their_moment_within_spheres_in_the_crystal_μB": {"Cu": 0.65}}, "ground_state": {"method": "r²SCAN", "program": "dft", "energy_above_hull_meV_per_atom": 1, "magnetic_order": "antiferromagnetic"}, "notes_on_the_results": {"notes": ["The remaining notes are on the crystal's structure and ground state.", "Without a U, the gap in r²SCAN of a compound with moments on an open d shell can be several times too narrow."]}, "run_times": {"this_property": ["The learned potential PET-OMat, first guess at the structure, which DFT may not use (26 atoms): 11 s on 4 vCPUs (AMD EPYC).", "The learned potential PET-OMat, screening and relaxations of candidate slabs, 4 runs: from 60 s (at most 96 atoms, 1 face) to 6.8 min (at most 198 atoms, 5 faces) on 16 vCPUs (Intel Xeon), summing to 15 min.", "r²SCAN relaxation in a fixed cell, 8 runs (spin-polarised, cell with vacuum): from 8.7 min (52 atoms, 9 k-points, 5 steps) to 2.1 h (156 atoms, 9 k-points, 6 steps) on 16 vCPUs, summing to 7.0 h.", "r²SCAN single point, 15 runs (spin-polarised): from 64 s (26 atoms, 99 k-points) to 37 min (156 atoms, 9 k-points, cell with vacuum) on 16 vCPUs, summing to 2.7 h.", "r²SCAN single point with band energies, 2 runs (156 atoms, 9 k-points, bands at 14 k-points, spin-polarised, cell with vacuum): 41 to 70 min each on 32 vCPUs (AMD EPYC).", "r²SCAN single point with band energies, 3 runs (spin-polarised): from 15 s (26 atoms, 24 k-points, bands at 1 k-point) to 29 min (78 atoms, 25 k-points, bands at 20 k-points, cell with vacuum) on 16 vCPUs, summing to 52 min.", "HSE06 single point with band energies (26 atoms, 24 k-points, bands at 3 k-points, spin-polarised): 5.6 min on 16 vCPUs (AMD EPYC).", "HSE06 single point, out of memory, 2 runs (104 atoms, 4 k-points, spin-polarised, cell with vacuum): 41 to 68 s each on 16 vCPUs (AMD EPYC).", "HSE06 single point, with its SCF unconverged (104 atoms, 4 k-points, spin-polarised, cell with vacuum): 45 min on 32 vCPUs (Intel Xeon).", "HSE06 single point, with its SCF unconverged (52 atoms, 9 k-points, spin-polarised, cell with vacuum): 8.2 min on 16 vCPUs (AMD EPYC).", "HSE06 single point, 2 runs (52 atoms, 9 k-points, spin-polarised, cell with vacuum): 55 min to 2.3 h each on 16 vCPUs (AMD EPYC).", "Together these used 313 vCPU-hours.", "These runs were for 4 cuts of its faces together."]}}